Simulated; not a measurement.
{"formula": "Rb3CeBi2Se6", "space_group": "C2/m", "property": "band gap", "method": {"name": "HSE06, without phonons or spin–orbit coupling", "program": "dft", "known_error": "We have no test on such magnets, and in our tests on 44 magnetic insulators of 3d metals HSE06 missed the measured gap by 0.7 eV on average."}, "notes": ["Spin–orbit coupling, which is left out, may narrow this gap.", "In our tests on 266 insulators with bismuth, it took 0.45 eV off the gap in the median, and up to 1.7.", "HSE06 with spin–orbit coupling isn't set up here for magnets.", "Coordinates of k are in the reciprocal axes of the conventional cell.", "The remaining notes are on the crystal's structure and ground state.", "r²SCAN leaves the 4f electron of trivalent Ce at the Fermi level, which can make an insulator a metal. A partly filled 4f shell has several states in r²SCAN, and a calculation can end in one that is up to 0.1 eV per atom above the lowest.", "The ground state's two gaps alone don't show whether spin–orbit coupling has inverted the bands.", "r²SCAN+rVV10 can choose the wrong magnetic order, or give one to a crystal that really has none."], "caution": "The crystal's structure or ground state is in some doubt; see the notes after the results.", "values": {"band_gap_eV": 2.64, "gap_type": "direct", "valence_top_at": "zone-boundary point k = (0, 0, 0.5)", "conduction_bottom_at": "zone-boundary point k = (0, 0, 0.5)", "least_direct_gap_eV": 2.64, "band_gap_with_spin_orbit_eV": null}, "structure": {"cell": {"a": 7.492, "b": 12.98, "c": 8.296, "beta": 107.52}, "sites": [["Rb", "2a", 0, 0, 0], ["Rb", "4g", 0, 0.3333, 0], ["Ce", "2d", 0, 0.5, 0.5], ["Bi", "4h", 0, 0.1667, 0.5], ["Se", "4i", 0.2317, 0, 0.7045], ["Se", "8j", 0.2364, 0.3318, 0.7045]], "relaxed_in": "r²SCAN+rVV10", "starting_structure": "a calculated one from the Alexandria database"}, "ground_state": {"method": "r²SCAN+rVV10", "program": "dft", "energy_above_hull_meV_per_atom": 0, "band_gap_eV": 0.95, "band_gap_with_spin_orbit_eV": 0.37, "magnetic_order": "ferromagnetic", "kind_of_order_is_decided_in_this_method": false}, "notes_on_the_results": {"notes": ["Both edges belong to the majority spin.", "The valence bands are as high at the zone-boundary point k = (0, 1, 0.5), to within 0.01 eV.", "The remaining notes are on the crystal's structure and ground state.", "The magnetic order is undecided, since the lowest states are too close to rank with confidence. The spins lie 7.5 Å or more apart and hardly couple, so they would be paramagnetic at all but the lowest temperatures."]}, "run_times": {"this_property": ["HSE06 single point with band energies (12 atoms, 3×3×3 k-mesh, bands at 6 k-points, spin-polarised): 6.9 min on 16 vCPUs (Intel Xeon)."]}}